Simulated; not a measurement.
{"formula": "Y2Pt4InSn3", "space_group": "P-4m2", "property": "relaxed structure and formation energy", "method": {"name": "r²SCAN", "program": "our DFT code", "known_error": "On alloys and other crystals with few anions or none in our tests, it missed measured formation enthalpies by 0.05 eV per atom and volumes by 1.5% on average. Its competing phases and elements may have used any of our builds. Put on one zero, their energies agreed within 0.13 meV per atom in nine of ten, but about one magnetic run in fifty ended in another state."}, "notes": ["The values with spin–orbit coupling rest on a further run, with no atom moved. All the others leave it out. In our tests on six compounds, our DFT code and VASP differed by 0.01 eV per atom on average in the coupling's effect on the formation energy.", "The hull is built from a list of measured and predicted phases of these elements, in the same method. Most of those were relaxed by a learned potential and then loosely by DFT, which in a few left the potential's cell as it was.", "In our tests the cohesive energies of 22 transition metals missed by 0.4 eV per atom on average, and a compound carries its elements' errors in proportion.", "The states at the Fermi level are averaged over about 0.1 eV.", "A label such as Pt1 counts that element's sites, in the structure's order.", "Our list of phases has no other structure of this formula, so none was compared.", "r²SCAN puts grey tin, the reference for Sn, about 0.1 eV per atom too far below white tin, the metal (against the real difference in Mehl et al., arXiv:2010.07168). So a metal's formation energy can be about 0.1 eV too high for each Sn atom, as our fit to measured intermetallics also finds, with a wide scatter. That changes its energy above the hull only where elemental Sn is a competing phase."], "structure": {"cell": {"a": 4.449, "c": 10.956}, "sites": [["Y", "2g", 0, 0.5, 0.24], ["Pt", "1a", 0, 0, 0], ["Pt", "1b", 0.5, 0.5, 0], ["Pt", "2g", 0, 0.5, 0.6377], ["In", "1c", 0.5, 0.5, 0.5], ["Sn", "1d", 0, 0, 0.5], ["Sn", "2g", 0, 0.5, 0.87]], "relaxed_in": "r²SCAN", "before_relaxation": {"source": "a guess, made by putting other elements into a known structure and scaling its cell", "space_group": "P-4m2", "cell": {"a": 4.488, "c": 10.816}, "sites": [["Y", "2g", 0, 0.5, 0.2503], ["Pt", "1a", 0, 0, 0], ["Pt", "1b", 0.5, 0.5, 0], ["Pt", "2g", 0, 0.5, 0.6339], ["In", "1c", 0.5, 0.5, 0.5], ["Sn", "1d", 0, 0, 0.5], ["Sn", "2g", 0, 0.5, 0.8683]]}}, "values": {"formation_energy_eV_per_atom": -0.842, "energy_above_hull_meV_per_atom": 119, "cohesive_energy_eV_per_atom": 5.16, "band_gap_eV": 0.0, "states_at_fermi_level_per_eV_per_atom": 0.48, "unenhanced_sommerfeld_coefficient_mJ_per_K2_per_mol_of_atoms": 1.13, "density_g_per_cm3": 10.94, "volume_Å3_per_atom": 21.69, "magnetic_order": "none", "formation_energy_with_spin_orbit_eV_per_atom": -0.817, "band_gap_with_spin_orbit_eV": 0.0, "states_at_fermi_level_with_spin_orbit_per_eV_per_atom": 0.48, "dimensions_of_bonding": 3, "is_polar": false, "nearest_neighbours_Å": {"Pt–Sn": 2.55, "Pt–In": 2.69, "Y–Sn": 3.37}, "neighbours": {"Y": "6 Sn (4 at 3.37 and 2 at 3.61 Å), 8 Pt (4 at 3.42 and 4 at 3.44 Å) and 2 In at 3.61 Å [1 more Sn at 4.05 Å]", "Pt1 and Pt2": "4 Sn at 2.64 Å, 4 Pt at 3.15 Å and 4 Y at 3.44 Å", "Pt3": "3 Sn (1 at 2.55 and 2 at 2.69 Å), 2 In at 2.69 Å and 4 Y at 3.42 Å", "In": "4 Pt at 2.69 Å, 4 Sn at 3.15 Å and 4 Y at 3.61 Å [distorted cuboctahedron]", "Sn1": "4 Pt at 2.69 Å, 4 In at 3.15 Å and 4 Y at 3.61 Å [distorted cuboctahedron]", "Sn2": "5 Pt (1 at 2.55 and 4 at 2.64 Å) and 4 Y at 3.37 Å"}, "lowest_mixture_of_other_formulas": [{"formula": "YPtSn", "space_group": "P-62m", "share_of_atoms": 0.45, "formation_energy_eV_per_atom": -1.183, "structure_is_by_analogy": true}, {"formula": "PtSn", "space_group": "P6_3/mmc", "share_of_atoms": 0.2, "formation_energy_eV_per_atom": -0.607, "structure_is_from": "the Materials Project"}, {"formula": "YPt2Sn", "space_group": "P6_3/mmc", "share_of_atoms": 0.2, "formation_energy_eV_per_atom": -1.083, "structure_is_from": "the Materials Project"}, {"formula": "PtIn2", "space_group": "Fm-3m", "share_of_atoms": 0.15, "formation_energy_eV_per_atom": -0.608, "structure_is_from": "the Materials Project"}], "energy_above_that_mixture_meV_per_atom": 119}, "notes_on_the_results": {"notes": ["DFT reaches this structure both by itself and after a learned potential has taken the relaxation's first steps. No distortion of lower symmetry was looked for, except any that an order of spins or orbitals brings, so the crystal may be unstable against one.", "The formation energy is relative to hcp Y (ferromagnetic in r²SCAN, unlike the real metal; the moments lower that metal by about 40 meV per Y atom), fcc Pt, tetragonal In and grey Sn.", "No lower state came from starting with parallel or opposed spins."]}, "run_times": {"relaxation_and_ground_state": ["The learned potential PET-MAD, first guess at the structure, which DFT may not use (10 atoms): 15 s on 4 vCPUs (AMD EPYC).", "Our DFT code, r²SCAN single point, 9 runs: from 14 s (10 atoms, 144 k-points, light settings) to 63 s (20 atoms, 72 k-points, spin-polarised, light settings) on 4 vCPUs (AMD EPYC), summing to 4.0 min.", "Our DFT code, r²SCAN single point, 2 runs (20 atoms, 72 k-points, spin-polarised, light settings): 21 to 27 s each on 16 vCPUs (AMD EPYC).", "Our DFT code, r²SCAN relaxation (10 atoms, 196 k-points, 8 steps): 21 s on 16 vCPUs (AMD EPYC).", "Our DFT code, r²SCAN relaxation (10 atoms, 72 k-points, 7 steps): 30 s on 4 vCPUs (AMD EPYC).", "Our DFT code, r²SCAN single point with band energies (10 atoms, 196 k-points, bands at 121 k-points): 14 s on 16 vCPUs (AMD EPYC).", "Our DFT code, r²SCAN single point with density of states (10 atoms, 147 k-points, 1,176-point k-mesh for the density of states): 15 s on 16 vCPUs (AMD EPYC).", "Our DFT code, r²SCAN+SOC single point with density of states (10 atoms, 147 k-points, 1,176-point k-mesh for the density of states): 43 s on 16 vCPUs (AMD EPYC).", "Together these used 57 vCPU-minutes."]}}